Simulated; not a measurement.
{"formula": "Cu3GeS4", "space_group": "Pmn2_1", "property": "relaxed structure and formation energy", "method": {"name": "r²SCAN", "program": "dft", "known_error": "On compounds other than oxides and halides in our tests, it missed measured formation enthalpies by 0.06 eV per atom and volumes by 1.6% on average. Its competing phases and elements may have used any of our builds. Put on one zero, their energies agreed within 0.13 meV per atom in nine of ten, but about one magnetic run in fifty ended in another state."}, "notes": ["A learned potential took the relaxation's first steps, and DFT finished it. No distortion of lower symmetry was looked for, except any that an order of spins or orbitals brings, so the crystal may be unstable against one.", "The hull is built from a list of measured and predicted phases of these elements, in the same method. Most of those were relaxed by a learned potential and then loosely by DFT, which in a few left the potential's cell as it was.", "In our tests the cohesive energies of 22 transition metals missed by 0.4 eV per atom on average, and a compound carries its elements' errors in proportion.", "The states at the Fermi level are averaged over about 0.1 eV.", "A label such as Cu1 counts that element's sites, in the structure's order.", "The formation energy is relative to fcc Cu, diamond Ge and orthorhombic S₈."], "structure": {"cell": {"a": 7.332, "b": 6.379, "c": 6.144}, "sites": [["Cu", "2a", 0, 0.1599, 0], ["Cu", "4b", 0.2498, 0.3309, 0.4996], ["Ge", "2a", 0, 0.8321, 0.5042], ["S", "2a", 0, 0.1634, 0.6318], ["S", "2a", 0, 0.8293, 0.1367], ["S", "4b", 0.2507, 0.3344, 0.1303]], "relaxed_in": "r²SCAN", "before_relaxation": {"source": "a calculated one from the Open Quantum Materials Database", "space_group": "Pmn2_1", "cell": {"a": 7.409, "b": 6.455, "c": 6.203}, "sites": [["Cu", "2a", 0, 0.1574, 0], ["Cu", "4b", 0.2484, 0.3295, 0.4991], ["Ge", "2a", 0, 0.8299, 0.504], ["S", "2a", 0, 0.1618, 0.632], ["S", "2a", 0, 0.8283, 0.1349], ["S", "4b", 0.2492, 0.3358, 0.1291]]}}, "values": {"formation_energy_eV_per_atom": -0.421, "energy_above_hull_meV_per_atom": 8, "cohesive_energy_eV_per_atom": 3.84, "band_gap_eV": 0.0, "states_at_fermi_level_per_eV_per_atom": 0.51, "unenhanced_sommerfeld_coefficient_mJ_per_K2_per_mol_of_atoms": 1.21, "density_g_per_cm3": 4.52, "volume_Å3_per_atom": 17.96, "magnetic_order": "none", "dimensions_of_bonding": 3, "is_polar": true, "nearest_neighbours_Å": {"Ge–S": 2.25, "Cu–S": 2.26}, "neighbours": {"Cu1": "4 S (1 at 2.26, 1 at 2.27 and 2 at 2.29 Å) [CuS₄ tetrahedron]", "Cu2": "4 S (1 at 2.26, 2 at 2.27 and 1 at 2.28 Å) [CuS₄ tetrahedron]", "Ge": "4 S (3 at 2.25 and 1 at 2.26 Å) [GeS₄ tetrahedron]", "S1": "1 Ge at 2.25 Å and 3 Cu (1 at 2.26 and 2 at 2.27 Å)", "S2": "1 Ge at 2.26 Å and 3 Cu (2 at 2.26 and 1 at 2.27 Å)", "S3": "1 Ge at 2.25 Å and 3 Cu (1 at 2.27, 1 at 2.28 and 1 at 2.29 Å)"}, "shortest_distances_of_other_pairs_Å": {"Cu–Cu": 3.63, "Cu–Ge": 3.67}, "lowest_mixture_of_other_formulas": [{"formula": "Cu5Ge2S7", "space_group": "C2", "share_of_atoms": 0.673, "formation_energy_eV_per_atom": -0.427, "structure_is_by_analogy": true}, {"formula": "Cu14Ge3S16", "space_group": "P-43n", "share_of_atoms": 0.317, "formation_energy_eV_per_atom": -0.389, "structure_is_by_analogy": true}, {"formula": "S", "share_of_atoms": 0.01}], "energy_above_that_mixture_meV_per_atom": -10}, "measured": ["Measured on Cu3GeS4 (C2/c): volume 28.57 Å³/atom (296 K, diffraction)."], "notes_on_the_results": {"notes": ["Through its 4 S, each Cu shares corners with 8 Cu (Cu–S–Cu 106 to 111°) and 4 Ge. Through its 4 S, Ge shares corners with 12 Cu.", "The crystal lies 8 meV per atom above another structure of this formula, one from Alexandria in space group I-42m. That structure has a formation energy of −0.429 eV per atom and 18.0 Å³ per atom, and is listed with 8 atoms in its primitive cell. On its own mesh of k-points, that structure's gap is zero in r²SCAN.", "No lower state came from starting with parallel or opposed spins."]}, "run_times": {"relaxation_and_ground_state": ["The learned potential PET-MAD, first guess at the structure, which DFT may not use (16 atoms): 18 s on 4 vCPUs (AMD EPYC).", "r²SCAN single point, 3 runs (16 atoms): from 23 s (128 k-points, light settings) to 37 s (36 k-points, spin-polarised) on 4 vCPUs (Intel Xeon), summing to 87 s.", "r²SCAN single point, 10 runs: from 11 s to 31 s (both of those: 16 atoms, 120 k-points, spin-polarised, light settings) on 16 vCPUs, summing to 3.3 min.", "r²SCAN relaxation (16 atoms, 150 k-points, 4 steps): 25 s on 16 vCPUs (Intel Xeon).", "r²SCAN single point with band energies (16 atoms, 160 k-points, bands at 170 k-points): 26 s on 16 vCPUs (AMD EPYC).", "Together these used 73 vCPU-minutes."]}}